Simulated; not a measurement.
{"compound": "Co3(CO)9Se", "formula": "C9Co3O9Se", "g_per_mol": 507.9, "ligands_with_charges_guessed_from_their_bond_lengths": {"CO": "[C-]#[O+], bound by 1 C", "Se": "[Se-2], bound by 1 Se to 3 metal atoms"}, "crystal": "The start is a measured structure (Strouse and Dahl, 1971, Journal of the American Chemical Society 93 6032; COD 4123989). As it's used here, it's in P-1 and is made of molecules, with 2 C9Co3O9Se in a primitive cell.", "method": "Plane-wave PAW DFT in VASP 6.6.1, at 520 eV, without spin–orbit coupling. rev-vdW-DF2 relaxed the crystal, with its cell and in its starting symmetry unless a mode at Γ proved clearly unstable, and the free molecule. r²SCAN-D4, r²SCAN+rVV10 and, in all but the dearest crystals, PBE0-D4 are single points on those structures. The compound is taken to stay this crystal and to evaporate whole: melting, other crystal forms, the loss of a ligand and decomposition weren't calculated, so a value doesn't show that it can be sublimed. Each molecule is in a cube that keeps it over 9 Å from its images, with a dipole correction. The crystal's k-mesh is 2×2×2 for its energies, in a primitive cell of 7.9×8.7×11.3 Å. PBE0's exact exchange is cut off at 7 Å in both phases. No larger or smaller molecule was tried in the vapour. Its vibrations weren't calculated, so it has no vapour pressure, and the crystal's stability is untested.", "known_errors": ["In a check against measurements, rev-vdW-DF2 met our marks for enthalpies and temperatures, but missed our mark for changes between like compounds. They're mostly halides, carbonyls, cyclopentadienyls and β-diketonates, with no amide or alkoxide. Some vibrations, single points and gases' shapes were redone after its first scores.", "On 69 measured crystals the enthalpy's mean error was 13% in rev-vdW-DF2, 13% in r²SCAN-D4, 19% in r²SCAN+rVV10 and 11% in PBE0-D4, with biases of +8%, +3%, +17% and +3%. Part of that is the measurements', as two of one compound differ by 13% on average, in the 39 that have several. In rev-vdW-DF2 the change between 92 like pairs was off by 14 kJ/mol (81% of its mean size), with the right sign in 40 of the 53 changes of 10 kJ/mol or more.", "On 29, the kelvins at which a measured pressure is reached were off by 8%, 12%, 8% and 12%, in that order of methods, and the pressures by a mean 1.0, 1.6, 1.0 and 1.7 powers of ten. For the 16 metal-organics, hypothetical packings included, log10 of the calculated pressure over the measured one averaged +1.2, +1.9, +0.1 and +2.4, and 9 M(acac)3's entropies of sublimation were 12 to 20% too high, which r²SCAN+rVV10's high enthalpies offset.", "Hypothetical packings were off by 24% in 25 enthalpies and 15% in 6 temperatures, in rev-vdW-DF2. The worst temperature, ZrBr4's, was off by -44%.", "A second DFT program, our DFT code, repeated 44 early crystals' static energies on the same structures. It differed by a mean 1.5% in r²SCAN+rVV10, but was always lower in rev-vdW-DF2: by 4 to 7% for compounds with carbon, and by up to 18% for halides.", "In small crystals, 680 eV (six tested) or finer grids (five) moved the static energies by 0.6% at most. Another 3 Å on the least vacuum and the mesh's least repeat (eleven) moved them by up to 0.3%, or 2% in SbI3. A larger cell for the vibrations moved six crystals' entropies by up to 1.6%, and their lowest optical modes by up to 7%, but in 39 whose first cell had forces of over 0.04 eV/Å it moved the entropy by up to 6%, and in 17 of those a low mode by 10 to 58%. ", "For a random 30 early molecules of over 35 atoms, a longer search of the gas's shapes, from another seed, gained at most 0.6 kJ/mol (0.3% of the static energy). "], "spin": {"net_unpaired_electrons": "1", "about": "The lowest that was found in r²SCAN, for the molecule in its starting shape. It's held in both phases, with the crystal's molecules parallel. The others may differ in a metal's own spin, and so needn't be a ladder of couplings.", "others_in_kJ_per_mol_above_it": {"3": 138, "5": 269, "7": 537, "9": 908, "11": 1279, "13": 1649, "15": 2078}}, "sublimation": [{"change": "Co3(CO)9Se, crystal → Co3(CO)9Se, gas", "static_energy_kJ_per_mol": {"rev-vdW-DF2": 99.3, "r²SCAN-D4": 101.1, "r²SCAN+rVV10": 115.0, "PBE0-D4": 102.6, "range": "15.7 kJ/mol, 15% of their mean size"}, "enthalpy_at_298_K_kJ_per_mol_guessed_as_2RT_less": {"rev-vdW-DF2": 94.3, "r²SCAN-D4": 96.1, "r²SCAN+rVV10": 110.0, "PBE0-D4": 97.7, "range": "15.7 kJ/mol, 16% of their mean size"}}], "parts_of_the_first_static_energy_kJ_per_mol": {"parting_the_rigid_molecules_in_rev-vdW-DF2": 102.0, "their_relaxing_in_the_gas_in_rev-vdW-DF2": -2.7, "the_D4_term_of_r²SCAN-D4": 66.2, "the_D4_term_of_PBE0-D4": 117.9}, "in_rev-vdW-DF2": {"mean_bonds_Å": {"measured": {"Co–C": 1.811, "Co–Se": 2.282, "Co to Co (bridged, and perhaps no bond)": 2.617}, "relaxed_crystal": {"Co–C": 1.781, "Co–Se": 2.286, "Co to Co (bridged, and perhaps no bond)": 2.647}, "gas": {"Co–C": 1.783, "Co–Se": 2.285, "Co to Co (bridged, and perhaps no bond)": 2.649}}, "crystal": {"density_g_per_cm3": 2.393, "short_contacts_between_molecules_Å": {"O···O": 2.86, "C···C": 3.43, "O···C": 3.18, "Co···O": 3.87}, "space_group": "P-1", "hall_symbol": "-P 1", "cell_Å_and_degrees": [7.878, 8.691, 11.258, 85.96, 79.293, 68.525], "fractional_sites": "Se 0.0823 0.7166 0.8872; Co 0.0396 0.7281 0.6908; Co 0.1412 0.9373 0.7914; Co 0.3650 0.6233 0.7643; O 0.6433 0.9323 0.7184; O 0.1853 0.7986 0.4426; O 0.0003 0.4118 0.6559; O 0.3270 0.0298 0.9626; O 0.7856 0.2157 0.8422; O 0.2993 0.0575 0.5641; O 0.5949 0.6397 0.5307; O 0.6213 0.6204 0.9252; O 0.3963 0.2754 0.7640; C 0.8006 0.8579 0.7073; C 0.1289 0.7708 0.5412; C 0.0233 0.5327 0.6710; C 0.2599 0.9880 0.8941; C 0.9215 0.1023 0.8197; C 0.2398 0.0068 0.6534; C 0.5007 0.6373 0.6227; C 0.5166 0.6266 0.8634; C 0.3864 0.4114 0.7627"}, "gas": {"Co3(CO)9Se": {"search": "The learned potential OrbMol-v2 relaxed 40 shaken starts, with any groups turned, and no other isomer tried. DFT relaxed the shape that it has in the crystal's start, and the potential's lowest. They ended within 0.3 kJ/mol.", "ligand_atoms_at_bonding_distance": "Co has 3 C and 1 Se (×3)", "dipole_D_in_r²SCAN": 1.05, "structure_Å": "Se -1.044 -0.878 -0.885; Co 0.679 0.580 -1.244; Co -1.125 0.780 0.686; Co 0.585 -1.243 0.675; O -0.538 2.511 -3.104; O 2.710 2.290 -0.003; O 2.369 -0.929 -3.123; O -3.020 -0.333 2.645; O -2.861 2.768 -0.618; O 0.429 2.543 2.437; O 2.591 -0.016 2.424; O -0.818 -2.939 2.631; O 2.249 -3.278 -0.650; C -0.089 1.759 -2.348; C 1.899 1.608 -0.470; C 1.707 -0.366 -2.360; C -2.254 0.072 1.878; C -2.156 1.987 -0.137; C -0.163 1.836 1.737; C 1.792 -0.478 1.724; C -0.295 -2.246 1.866; C 1.599 -2.456 -0.160"}}}, "run_times": ["r²SCAN single point on a molecule, to choose its spin, in VASP, 8 runs (22 atoms): 120 to 421 s each on 16 vCPUs (AMD EPYC, Intel Xeon).", "rev-vdW-DF2 relaxation of a crystal and its cell in VASP (44 atoms): 3,187 s on 16 vCPUs (AMD EPYC).", "single points on a crystal, up to r²SCAN+rVV10, in VASP (44 atoms): 1,168 s on 16 vCPUs (AMD EPYC).", "single points on a crystal, up to PBE0, in VASP (44 atoms): 6,599 s on 32 vCPUs (AMD EPYC).", "rev-vdW-DF2 single point on a molecule in its crystal's shape, in VASP (22 atoms): 228 s on 16 vCPUs (AMD EPYC).", "a search of a molecule's shapes, with the learned potential OrbMol-v2 (22 atoms): 67 s on 8 vCPUs (AMD EPYC).", "rev-vdW-DF2 relaxation of a molecule in VASP, 2 runs (22 atoms): 1,415 to 1,547 s each on 16 vCPUs (AMD EPYC, Intel Xeon).", "single points on a molecule, up to r²SCAN+rVV10, in VASP (22 atoms): 756 s on 16 vCPUs (AMD EPYC).", "single points on a molecule, up to PBE0, in VASP (22 atoms): 900 s on 16 vCPUs (Intel Xeon)."]}